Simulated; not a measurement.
{"formula": "SiAs4Se8", "space_group": "F-43m", "property": "point defect", "of": {"defect": "As vacancy"}, "method": {"name": "r²SCAN+rVV10 supercell at one k-point, searched from several starting structures in PBEsol, corrected for its size, and set against HSE06's band edges", "program": "VASP 6.6.1, with our DFT code for the band edges and the permittivity, and pydefect 0.10.1 for the correction", "known_error": "This sort of defect wasn't checked systematically, but donors' levels deeper than 0.1 eV were 0.4 eV from measured ones on average, and anion vacancies' 0.6 eV, and localised holes were up to 0.8 eV too deep; formation energies were 0.5 eV off for Schottky and Frenkel pairs, nearly all in halides, and a like calculation of neutral oxygen vacancies was 0.8 eV off."}, "notes": ["Charges from +1 to −3 were calculated, in a supercell of 52 atoms whose images lie 10.9 Å apart. There, at one mean-value k-point, away from Γ, VASP relaxed 33 defect structures with PBEsol, and then, with r²SCAN+rVV10, the best at each charge that the defect held. A relaxation stops, often at its first step in the second functional, once it is predicted to gain under 4 meV more in the first or 8 meV in the second, and that gain is counted. One that runs out of steps may have up to 50 meV left. The size correction (after Kumagai and Oba) uses a static permittivity of 28.", "At a charge of −1 or above, the vacancy's holes can bond the anions around it in many ways. So further starting structures brought those anions together, or moved one towards the empty site. The most promising new structures, if any, were also relaxed in r²SCAN+rVV10, and count where it finds them clearly lower. A still lower one isn't ruled out."], "caution": "Some of these results are doubtful; see the notes after them.", "structure": {"cell": {"a": 10.911}, "sites": [["Si", "4a", 0, 0, 0], ["As", "16e", 0.3853, 0.3853, 0.3853], ["Se", "16e", 0.1207, 0.1207, 0.1207], ["Se", "16e", 0.6193, 0.6193, 0.6193]], "relaxed_in": "r²SCAN+rVV10", "starting_structure": "a calculated one from the Open Quantum Materials Database"}, "values": {"host_band_gap_eV": 1.03, "stable_charges": [1, -1, -2, -3], "further_charges_may_be_stable": true, "transition_levels": [{"charges": "+1/-1", "above_valence_band_eV": 0.26, "below_conduction_band_eV": 0.77}, {"charges": "-1/-2", "above_valence_band_eV": 0.45, "below_conduction_band_eV": 0.58}, {"charges": "-2/-3", "above_valence_band_eV": 0.52, "below_conduction_band_eV": 0.51, "kind": "hole localised at the defect"}], "formation_energy_with_fermi_level_at_valence_band_top_eV": {"+1": 0.91, "-1": 1.42, "-2": 1.87, "-3": 2.39}, "formation_energy_with_fermi_level_in_mid_gap_eV": 0.84, "growth_for_these_energies": {"favours_the_defect": "most", "chemical_potentials_from_elements_at_0_K_eV": {"As": -0.34}, "in_equilibrium_with": ["the phases into which the crystal would decompose, in its place", "elemental Se", "solid As₂Se₃ from the Materials Project"]}, "opposite_growth": {"chemical_potentials_from_elements_at_0_K_eV": {"As": 0.0}, "in_equilibrium_with": ["the phases into which the crystal would decompose, in its place", "elemental As"], "adds_to_formation_energy_eV": 0.34}, "unpaired_electrons": {"+1": 0, "-1": 0, "-2": 1, "-3": 0}, "capture_of_a_carrier": {"charge_before": -2, "captures": "electron", "zero_phonon_line_eV": 0.51, "relaxation_energy_eV": 0.55, "mean_phonon_energy_meV": 18, "huang_rhys_factor": 29.8, "classical_barrier_to_nonradiative_capture_eV": 0.0, "emission_peak_if_radiative_eV": null, "emission_width_at_300_K_eV": null}}, "ground_state": {"method": "r²SCAN+rVV10", "program": "our DFT code", "energy_above_hull_meV_per_atom": 49, "magnetic_order": "none"}, "notes_on_the_results": {"notes": ["Aligned by the mean electrostatic potential, HSE06's valence-band top lies 0.15 eV below r²SCAN+rVV10's, and its conduction-band bottom 0.18 eV above r²SCAN+rVV10's, whose gap is 0.69 eV with the supercell's settings. Unless it is said below, a deep level stays put while those edges move, so its depth changes by that edge's shift.", "The level (+1/−1) is where those two charges cross, but the charge 0 may be stable between them, since its hole might trap itself in so polar a crystal, and no distortion that would trap it was calculated. The charge of +1 may not be stable at all, since the state at a charge of 0 may lie lower. At the level (−2/−3) the hole is localised on a pair of Se that were 3.75 Å apart. Its energy is taken from the orbital that it empties, in the distorted cell with that orbital filled, since r²SCAN would spread it out, and moves with the valence-band top from r²SCAN to HSE06.", "At a charge of −3, its 6 nearest Se (at first 2.56 to 2.89 Å away) move by up to 0.1 Å outwards and 0.2 Å inwards. At a charge of −1, its 6 nearest Se (at first 2.56 to 2.89 Å away) move by up to 0.5 Å outwards and 0.7 Å inwards, and two Se have formed a bond of 2.37 Å. At a charge of +1, one Se atom nearby moves 2.2 Å, into the empty site, and then has 4 Se at 2.49 to 2.99 Å. At a charge of −2 the defect has the localised hole. It is shared by two Se, which close from 3.75 to 3.19 Å and hold 41% of its orbital each.", "These energies put the crystal 49 meV per atom above its competing phases of other formulas, so it is taken as level with them, which narrows the chemical potentials' range or fixes them.", "At a charge of −2 the defect can capture an electron from the conduction-band bottom, which frees 0.51 eV. The atoms then move, by 5.7 amu^½ Å in mass-weighted distance, and give 0.55 eV to phonons, which is more than that, so it gives off no light. Of that relaxation, 0.08 eV is the correction for the cell's size, mostly for the ions' polarisation beyond it. The motion and its forces are only those within the cell. By the forces that set off that motion, the phonons' mean energy is 18 meV, and so the Huang–Rhys factor is 30. The two states' parabolas cross 0.00 eV up, which is the classical barrier to capture without light. Any error in HSE06's gap passes into these energies. Stiff modes rule the phonons' mean energy, so the Huang–Rhys factor is a lower bound. In our tests in GaN, this method's emission peaks were 0.15 to 0.9 eV too low.", "These further numbers aren't settled. A state at a charge of 0 isn't counted, since this method can't put a further, loosely held hole on the same footing as the trapped first one. If it is counted, then by r²SCAN+rVV10's own states, at +1, 0, −1, −2 and −3, without the trapped one, (0/−1) lies 0.21 eV inside the valence band. A carrier in a wide orbital is counted from its band edge there, and moves with it from r²SCAN to HSE06. The energy of so spread a hole depends on the cell. At its one k-point, the perfect crystal's highest filled level lies 0.35 eV below the valence-band top.", "With the Fermi level less than 0.23 eV below the conduction-band bottom its energy is below zero, so it would form until it had pushed the Fermi level back.", "The charge −2 is stable by only 0.04 eV, which is within this method's error, so it may not be stable at all. At a charge of +1 it has in effect become Se on As's site beside a vacancy of Se. No barrier to that change was calculated, so a plain vacancy may persist, with other levels. Only the nearest neighbours are listed, so longer bonds may be left out.", "The remaining notes are on the crystal's structure and ground state.", "At its size, the gap in r²SCAN+rVV10 is typically 20 to 40% too narrow, by our tests, and can be under half the real one."]}, "run_times": {"this_property": ["Our DFT code, r²SCAN single point, 2 runs (13 atoms): 17 s (5×5×5 k-mesh) and 18 s (3×3×3 k-mesh) on 4 vCPUs (Intel Xeon Platinum 8259CL).", "Our DFT code, r²SCAN single point with band energies, 2 runs (13 atoms, 4×4×4 k-mesh): 17 s (bands at 21 k-points) and 30 s (bands at 34 k-points) on 4 vCPUs.", "Our DFT code, HSE06 single point (13 atoms, 4×4×4 k-mesh): 64 s on 16 vCPUs (AMD EPYC).", "Our DFT code, r²SCAN single point with band energies (13 atoms, 4×4×4 k-mesh, bands at 4 k-points): 14 s on 4 vCPUs (AMD EPYC).", "Our DFT code, r²SCAN DFPT Γ-point phonons, permittivity and Born charges with their ground state (13 atoms, 4×4×4 k-mesh, 6×6×6 k-mesh for the density and further k-points of its own for the field's response): 80 s on 16 vCPUs (AMD EPYC).", "pydefect, finite-size charge corrections, 46 runs: 2 to 4 s each on 4 vCPUs, summing to 1.8 min.", "Its runs, timed or not, include those on the perfect crystal, and any on an element, but not those behind its hull of competing phases."]}}